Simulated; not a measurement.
{"formula": "NH4TcO4", "space_group": "I4_1/a", "property": "refractive index and optical absorption", "method": {"name": "r²SCAN+rVV10 by independent particles, moved to HSE06's gap, without excitons, local fields, phonons or spin–orbit coupling", "program": "dft", "known_error": "In our tests on three crystals of molecules or rare-gas atoms the refractive index was 6 to 9% too high, partly because their relaxed cells are denser than the measured ones."}, "notes": ["The onsets rest on HSE06's gap, which is too narrow in such crystals, and leave out excitons, which lower a real edge and so take back much of that error, or reverse it. In our two tests, that gap lay 0.3 and 0.4 eV above the measured edge of absorption.", "The remaining notes are on the crystal's structure and ground state.", "In a crystal of molecules, the gap in r²SCAN+rVV10 was typically 35 to 45% narrower than by G₀W₀ in our tests."], "structure": {"origin_choice": 2, "cell": {"a": 5.692, "c": 12.951}, "sites": [["N", "4a", 0, 0.25, 0.125], ["H", "16f", 0.1119, 0.1532, 0.1701], ["Tc", "4b", 0, 0.25, 0.625], ["O", "16f", 0.1195, 0.0348, 0.7013]], "relaxed_in": "r²SCAN+rVV10", "starting_structure": "a measured one from the Crystallography Open Database"}, "values": {"refractive_index_at_long_wavelengths": 1.92, "electronic_permittivity": 3.7, "refractive_index_at_589_nm": 1.98, "refractive_index_at_589_nm_by_polarisation": {"across c": 1.99, "along c": 1.97}, "birefringence_at_long_wavelengths": 0.021, "birefringence_at_589_nm": 0.022, "abbe_number": 22, "onset_of_direct_absorption_at_1_per_μm_eV": 4.98, "onset_above_band_gap_eV": 0.14, "onset_of_direct_absorption_at_10_per_μm_eV": 5.06, "direct_absorption_at_589_nm_per_μm": 0, "efficiency_of_an_ideal_solar_cell_0.5_μm_thick_by_direct_absorption_percent": 0.0}, "ground_state": {"method": "r²SCAN+rVV10", "program": "dft", "energy_above_hull_meV_per_atom": 97, "magnetic_order": "none"}, "notes_on_the_results": {"notes": ["Every transition is moved up by 1.06 eV, which makes the least direct gap 4.85 eV, as in HSE06. That is also its band gap.", "The transition across r²SCAN+rVV10's least direct gap, at Γ, is forbidden or nearly so: its Kane energy 2|p|²/m is under 0.01 eV. The first transition at that point whose mean Kane energy is 1 eV or more lies 0.32 eV higher.", "The polarisations' onsets lie close together: their spread, from where one reaches 1 per μm to where all do, is 0.02 eV.", "Up to 12 eV, the mean ε₂, smoothed by 0.1 eV, has peaks of 12 at 5.4 eV, 4.5 at 8.4 eV, 7.9 at 9.0 eV and 4.8 at 11.3 eV.", "The remaining notes are on the crystal's structure and ground state.", "Its volume ends 5% smaller than in the measured structure from which it began. The calculation leaves out thermal and zero-point expansion."]}, "run_times": {"this_property": ["HSE06 single point with band energies (20 atoms, 32 k-points, bands at 2 k-points): 12 s on 16 vCPUs (AMD EPYC).", "r²SCAN+rVV10 single point with independent-particle optics (20 atoms, 75 k-points, 109 bands, k·p interpolation between the k-points): 33 s on 4 vCPUs (AMD EPYC).", "r²SCAN+rVV10 single point with independent-particle optics (20 atoms, 75 k-points, 1 k-point for the optics, 42 empty bands): 23 s on 4 vCPUs (AMD EPYC).", "Together these used 6.9 vCPU-minutes."]}}